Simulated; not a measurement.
{"formula": "La4N2S3", "space_group": "Pnnm", "property": "surface energy and band edges", "of": {"face": "(0 1 0)", "termination": "S, with La at 0.72 Å beneath it as cut"}, "method": {"name": "r²SCAN on a slab, with HSE06 for the band edges that are marked so", "program": "dft", "known_error": "In our tests on ten faces, ionisation energies were on average 0.4 eV off in HSE06 and 0.8 in r²SCAN, and up to 1.1 and 1.7 too low (MgO), and seven faces' affinities 0.3 and 0.4 eV off on average, and up to 0.9 and 1.2; the surface energy is untested."}, "notes": ["The cut breaks 14.6 La–S (3.06 Å) bonds per nm², for the two new faces together.", "The slab is bare and stoichiometric. A learned potential (PET-OMat) chose its cut and starting positions, from which r²SCAN relaxed it, with its middle held. A reconstruction may have been missed.", "The remaining notes are on the crystal's structure and ground state.", "The gap in r²SCAN is typically 20 to 30% too narrow, by our tests."], "structure": {"cell": {"a": 6.719, "b": 15.664, "c": 4.087}, "sites": [["La", "4g", 0.2197, 0.4349, 0], ["La", "4g", 0.2713, 0.1555, 0], ["N", "4g", 0.1271, 0.5831, 0], ["S", "2a", 0, 0, 0], ["S", "4g", 0.2892, 0.7985, 0]], "relaxed_in": "r²SCAN", "starting_structure": "a calculated one from the Materials Project", "slab": {"atoms": 36, "thickness_A": 31.3, "surface_cell": {"a": 4.09, "b": 6.72, "gamma": 90.0}}}, "values": {"surface_energy_J_per_m2": 0.85, "ionisation_energy_eV": 4.57, "electron_affinity_eV": 3.15, "ionisation_energy_hse06_eV": 4.93, "electron_affinity_hse06_eV": 2.98, "gap_at_face_eV": 1.42, "tensile_surface_stress_averaged_over_directions_N_per_m": 0.1, "outer_atoms_move_out_from_slab_middle_A": {"S": -0.12}}, "ground_state": {"method": "r²SCAN", "program": "dft", "energy_above_hull_meV_per_atom": 0, "magnetic_order": "none"}, "run_times": {"this_property": ["The learned potential PET-OMat, first guess at the structure, which DFT may not use (18 atoms): 8 s on 4 vCPUs (Intel Xeon).", "The learned potential PET-OMat, screening and relaxations of candidate slabs, 3 runs (at most 128 atoms): from 38 s (1 face) to 6.7 min (14 faces) on 16 vCPUs (AMD EPYC), summing to 8.8 min.", "r²SCAN relaxation in a fixed cell, 6 runs (cell with vacuum): from 14 s (18 atoms, 12 k-points, 4 steps) to 2.5 min (108 atoms, 4 k-points, 6 steps) on 16 vCPUs (AMD EPYC), summing to 7.4 min.", "r²SCAN single point, 6 runs (cell with vacuum): from 19 s (54 atoms, 2 k-points) to 1.7 min (108 atoms, 6 k-points) on 16 vCPUs (AMD EPYC), summing to 4.7 min.", "r²SCAN single point, 6 runs: from 19 s (18 atoms, 30 k-points) to 67 s (36 atoms, 15 k-points, cell with vacuum) on 4 vCPUs (AMD EPYC), summing to 3.5 min.", "r²SCAN single point with band energies, 3 runs (cell with vacuum): from 43 s (36 atoms, 15 k-points, bands at 26 k-points) to 3.2 min (108 atoms, 6 k-points, bands at 14 k-points) on 16 vCPUs (AMD EPYC), summing to 6.5 min.", "r²SCAN single point with band energies, 2 runs (18 atoms, bands at 1 k-point): 15 s (20 k-points) and 22 s (32 k-points) on 4 vCPUs (AMD EPYC).", "HSE06 single point with band energies (18 atoms, 32 k-points, bands at 3 k-points): 29 s on 32 vCPUs (AMD EPYC).", "HSE06 single point (54 atoms, 2 k-points, cell with vacuum): 24 min on 32 vCPUs (AMD EPYC).", "HSE06 single point, 2 runs (cell with vacuum): 2.2 min (18 atoms, 6 k-points) and 36 min (72 atoms, 2 k-points) on 16 vCPUs (AMD EPYC).", "Together these used 31 vCPU-hours.", "These runs were for 3 cuts of its faces together."]}}